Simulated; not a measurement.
{"formula": "LaIrSn", "space_group": "P-62m", "property": "relaxed structure and formation energy", "method": {"name": "r²SCAN", "program": "our DFT code", "known_error": "On alloys and other crystals with few anions or none in our tests, it missed measured formation enthalpies by 0.05 eV per atom and volumes by 1.5% on average. Its competing phases and elements may have used any of our builds. Put on one zero, their energies agreed within 0.13 meV per atom in nine of ten, but about one magnetic run in fifty ended in another state."}, "notes": ["A learned potential took the relaxation's first steps, and DFT finished it. No distortion of lower symmetry was looked for, except any that an order of spins or orbitals brings, so the crystal may be unstable against one.", "The values with spin–orbit coupling rest on a further run, with no atom moved. All the others leave it out. In our tests on six compounds, our DFT code and VASP differed by 0.01 eV per atom on average in the coupling's effect on the formation energy.", "The hull is built from a list of measured and predicted phases of these elements, in the same method. Most of those were relaxed by a learned potential and then loosely by DFT, which in a few left the potential's cell as it was.", "In our tests the cohesive energies of 22 transition metals missed by 0.4 eV per atom on average, and a compound carries its elements' errors in proportion.", "The states at the Fermi level are averaged over about 0.1 eV.", "A label such as Ir1 counts that element's sites, in the structure's order.", "The formation energy is relative to double hcp La, fcc Ir and grey Sn.", "The relaxed crystal is itself among the listed phases, one from the Materials Project.", "r²SCAN puts grey tin, the reference for Sn, about 0.1 eV per atom too far below white tin, the metal (against the real difference in Mehl et al., arXiv:2010.07168). So a metal's formation energy can be about 0.1 eV too high for each Sn atom, as our fit to measured intermetallics also finds, with a wide scatter. That changes its energy above the hull only where elemental Sn is a competing phase."], "structure": {"cell": {"a": 7.516, "c": 4.242}, "sites": [["La", "3f", 0.4167, 0, 0], ["Ir", "1a", 0, 0, 0], ["Ir", "2d", "1/3", "2/3", 0.5], ["Sn", "3g", 0.7544, 0, 0.5]], "relaxed_in": "r²SCAN", "before_relaxation": {"source": "a calculated one from the Materials Project", "space_group": "P-62m", "cell": {"a": 7.515, "c": 4.243}, "sites": [["La", "3f", 0.4162, 0, 0], ["Ir", "1a", 0, 0, 0], ["Ir", "2d", "1/3", "2/3", 0.5], ["Sn", "3g", 0.7539, 0, 0.5]]}}, "values": {"formation_energy_eV_per_atom": -0.884, "energy_above_hull_meV_per_atom": 0, "cohesive_energy_eV_per_atom": 5.66, "band_gap_eV": 0.0, "states_at_fermi_level_per_eV_per_atom": 0.7, "unenhanced_sommerfeld_coefficient_mJ_per_K2_per_mol_of_atoms": 1.66, "density_g_per_cm3": 10.8, "volume_Å3_per_atom": 23.06, "magnetic_order": "none", "formation_energy_with_spin_orbit_eV_per_atom": -0.87, "band_gap_with_spin_orbit_eV": 0.0, "states_at_fermi_level_with_spin_orbit_per_eV_per_atom": 0.61, "dimensions_of_bonding": 3, "is_polar": false, "nearest_neighbours_Å": {"Ir–Sn": 2.81, "La–Ir": 3.1}, "neighbours": {"La": "5 Ir (4 at 3.10 and 1 at 3.13 Å), 6 Sn (2 at 3.31 and 4 at 3.45 Å) and 4 La at 3.91 Å", "Ir1": "6 Sn at 2.81 Å and 3 La at 3.13 Å", "Ir2": "3 Sn at 2.89 Å and 6 La at 3.10 Å", "Sn": "4 Ir (2 at 2.81 and 2 at 2.89 Å), 2 Sn at 3.20 Å and 6 La (2 at 3.31 and 4 at 3.45 Å)"}, "lowest_mixture_of_other_formulas": [{"formula": "La2Ir2Sn", "space_group": "C2/c", "share_of_atoms": 0.556, "formation_energy_eV_per_atom": -0.865, "structure_is_from": "OQMD"}, {"formula": "LaIrSn2", "space_group": "Cmcm", "share_of_atoms": 0.444, "formation_energy_eV_per_atom": -0.779, "structure_is_by_analogy": true}], "energy_above_that_mixture_meV_per_atom": -57}, "notes_on_the_results": {"notes": ["Another structure of this formula, one built by analogy with a form of YIrSn, in space group Pnma, lies 16 meV per atom above the crystal.", "No lower state came from starting with parallel or opposed spins."]}, "run_times": {"relaxation_and_ground_state": ["The learned potential PET-MAD, first guess at the structure, which DFT may not use (9 atoms): 15 s on 4 vCPUs (AMD EPYC).", "Our DFT code, r²SCAN single point, 12 runs: from 9 s (9 atoms, 250 k-points, light settings) to 6.9 min (18 atoms, 162 k-points, spin-polarised, light settings) on 4 vCPUs, summing to 12 min.", "Our DFT code, r²SCAN single point (9 atoms, 588 k-points): 3 s on one H100 GPU.", "Our DFT code, r²SCAN relaxation (9 atoms, 225 k-points, 5 steps): 19 s on 4 vCPUs (Intel Xeon 6975P-C).", "Our DFT code, r²SCAN single point with band energies (9 atoms, 243 k-points, bands at 120 k-points): 40 s on 4 vCPUs (Intel Xeon 6975P-C).", "Our DFT code, r²SCAN single point with density of states (9 atoms, 112 k-points, 896-point k-mesh for the density of states): 19 s on 4 vCPUs (AMD EPYC).", "Our DFT code, r²SCAN+SOC single point with density of states (9 atoms, 112 k-points, 896-point k-mesh for the density of states): 29 s on 16 vCPUs (AMD EPYC).", "Together these used 60 vCPU-minutes and 3 s of an H100."]}}